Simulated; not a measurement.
{"material": "Hf0.5Zr0.5O2 with Al on 6.25% of the cation sites and compensating vacancies on 1.56% of the O sites, as a (111) film at -1% biaxial strain", "wanted": "its permittivity, stiffness and piezoelectric constants", "series": ["Hf0.5Zr0.5O2 with 2 Al on cation sites and 1 anion vacancy, in a cell of 32 formula units, as a (111) film: the strain changes", "Fluorite oxides with 2 Al on cation sites and 1 anion vacancy, in a cell of 32 formula units, as a (111) film at -1% strain: the host changes", "Hf0.5Zr0.5O2 with 2 X on cation sites and 1 anion vacancy, in a cell of 32 formula units, as a (111) film at -1% strain: the element X changes"], "method": "Plane-wave PAW DFT in our DFT code, at 0 K, in a neutral periodic cell of 32 formula units, Hf15Zr15Al2O63, with a smooth cutoff centred at 570 eV (510 in HSE06). Structures were searched with the learned potential PET-MAD, and relaxed on the forces of r²SCAN+rVV10. The cations are in one fixed quasi-random arrangement. Vacancies and guest anions are on the lowest sites that a search of each stress-free phase found. The search for the tetragonal phase leans against forms in which Hf and Zr lose their eighth bond, so such a form can lie lower. The film is a bulk cell with no surfaces, whose plane is held at this strain from the same composition's stress-free polar phase (positive is tensile). It can stretch and shear out of that plane. The other phases are clamped to that plane, each in the lowest of the orientations that fit it best. One that wasn't found may last in an orientation that fits less well. Values in r²SCAN, PBEsol and LDA are each relaxed again in that functional, on its own lattice. Gaps are between the last filled and the first empty level on four k-points that include Γ, after a search for lower electronic states, and HSE06's are on the r²SCAN+rVV10 structures. Optical permittivities and Born charges are by perturbation theory, on k-points that our DFT code refines. The ions' harmonic response, the stiffness and the Berry phases are by finite differences on the k-point (¼, ¼, ¼).", "definitions": "Permittivities are relative and at fixed strain, stiffnesses are at fixed field, and piezoelectric constants are the proper ones. All are those of one domain, with no part from moving walls, hopping defects or a change of phase. Axes 1, 2 and 3 are x, y and z, which lie along or near each cell's a, b and c. In the polar phase a is the long axis, and c points along the polarisation as counted from the fluorite structure. The tetragonal phase has a cell like the fluorite's, and its fourfold axis is that of its largest shift, which is usually a. d33f is along the normal of the film, with the plane across it clamped. A mean is a third of the trace. Stiffnesses are the slopes of the stress in the strained state, and C13 is that of σ3. The effective polar frequency is that at which one vibration with all the Born charges' strength would give the ions' part of the permittivity. The shifts are means along axis 3, for a field or a strain along it, and linearity is tested only there. Coordinations are Hoppe's effective ones.", "known_errors": ["Mean errors of r²SCAN+rVV10 against measurements at room temperature, with marks that were set beforehand: monoclinic and polar fluorites' static permittivity, 17% on 4 values (mark 25%); bulk yttria-stabilised zirconia's static permittivity, 21% on 4 values (mark 20%) and 44% on 1 change with doping, which misses; doped tetragonal and cubic films' static permittivity, 41% on 6 values (mark 25%), which misses; yttria-stabilised zirconia's optical permittivity, 9% on 1 value (mark 10%).", "For HfO2 and its alloys alone, the sizes were off by these amounts: static permittivity −31 to +145% (8 values).", "For ZrO2 and its alloys alone, the sizes were off by these amounts: static permittivity −11 to +27% (6 values); optical permittivity +9% (1 value).", "Laboratories differ by up to about half on these permittivities. Stiffnesses, piezoelectric constants, strained films and uncompensated vacancies weren't checked against measurements.", "Against denser k-meshes, in one or two doped cells, the semilocal permittivities, stiffnesses and e33 moved by 0.2% at most, and the shears' e by under 2%, but the one k-point splits tetragonal HfO2's two equal principal values by up to 6%.", "In 16 polar cells VASP, along our DFT code's patterns of shifts, differed on average by 2.9% in the ions' part of ε33, 3.7% in e33 and 0.6% in C33.", "In 3 doped hafnias, the standard deviation between two or three quasi-random arrangements was 0 to 2% in the monoclinic phase's mean static permittivity, 1 to 5% in the polar one's, 18 to 39% in the tetragonal one's and 7 to 43% in e33.", "In 5 doped zirconias, the standard deviation between two or three quasi-random arrangements was 0 to 1% in the monoclinic phase's mean static permittivity, 1 to 10% in the polar one's, 2 to 7% in the tetragonal one's and 3 to 32% in e33."], "doubts": ["Some of these results are doubtful; see the notes after them."], "phases": {"polar orthorhombic (Pca2₁)": {"mean_static_permittivity": {"r²SCAN+rVV10": 25.9, "r²SCAN": 26.5, "PBEsol": 26.9, "LDA": 25.4}, "static_permittivity_normal_to_the_film": {"r²SCAN+rVV10": 26.9, "r²SCAN": 27.3, "PBEsol": 28.1, "LDA": 26.9}, "static_permittivity_11_22_33": {"r²SCAN+rVV10": [19.5, 24.9, 33.4], "r²SCAN": [19.9, 26.1, 33.5], "PBEsol": [20.8, 26.5, 33.4], "LDA": [19.7, 24.9, 31.5]}, "mean_optical_permittivity": {"r²SCAN+rVV10": 4.79, "r²SCAN": 4.76, "PBEsol": 5.21, "LDA": 5.22}, "e33_C_per_m2": {"r²SCAN+rVV10": -1.96, "r²SCAN": -1.54, "PBEsol": -1.77, "LDA": -1.87}, "e31_C_per_m2": {"r²SCAN+rVV10": -1.68, "r²SCAN": -1.54, "PBEsol": -1.42, "LDA": -1.07}, "e32_C_per_m2": {"r²SCAN+rVV10": -1.97, "r²SCAN": -1.76, "PBEsol": -1.81, "LDA": -1.74}, "e15_C_per_m2": {"r²SCAN+rVV10": -0.21, "r²SCAN": -0.16, "PBEsol": -0.21, "LDA": -0.13}, "e24_C_per_m2": {"r²SCAN+rVV10": 0.83, "r²SCAN": 0.91, "PBEsol": 0.87, "LDA": 0.88}, "d33f_pm_per_V": {"r²SCAN+rVV10": -7.24, "r²SCAN": -6.96, "PBEsol": -6.61, "LDA": -5.76}, "C11_C22_C33_GPa": {"r²SCAN+rVV10": [356, 403, 401], "r²SCAN": [336, 402, 405], "PBEsol": [348, 388, 387], "LDA": [388, 410, 406]}, "C23_C13_C12_GPa": {"r²SCAN+rVV10": [134, 110, 140], "r²SCAN": [136, 106, 134], "PBEsol": [133, 113, 140], "LDA": [144, 133, 160]}, "C44_C55_C66_GPa": {"r²SCAN+rVV10": [76, 51, 104], "r²SCAN": [75, 49, 96], "PBEsol": [71, 52, 99], "LDA": [77, 64, 109]}, "gap_eV": {"r²SCAN+rVV10": 4.11, "r²SCAN": 4.12, "PBEsol": 3.66, "LDA": 3.67, "HSE06": 5.24}, "lattice_constants_A": {"r²SCAN+rVV10": [5.221, 5.012, 5.029], "r²SCAN": [5.243, 5.021, 5.044], "PBEsol": [5.209, 5.008, 5.022], "LDA": [5.157, 4.971, 4.98]}, "what_explains_them_in_r²SCAN+rVV10": {"angles_deg": [89.2, 89.3, 89.2], "volume_per_cation_site_A3": 32.89, "density_g_per_cm3": 8.059, "by_element": {"Al": {"coordination": 4.9, "bond_A": 1.889, "bader_charge_e": 2.59, "mean_born_charge_e": 3.36, "shift_against_O_pm_per_MV_per_cm": 1.54, "shift_against_O_pm_per_percent_of_strain": -2.25}, "Hf": {"coordination": 6.6, "bond_A": 2.12, "bader_charge_e": 2.73, "mean_born_charge_e": 5.19, "shift_against_O_pm_per_MV_per_cm": 1.23, "shift_against_O_pm_per_percent_of_strain": -1.17}, "Zr": {"coordination": 6.5, "bond_A": 2.13, "bader_charge_e": 2.68, "mean_born_charge_e": 5.29, "shift_against_O_pm_per_MV_per_cm": 1.21, "shift_against_O_pm_per_percent_of_strain": -1.31}, "O": {"coordination": 3.3, "bond_A": 2.107, "bader_charge_e": -1.37, "mean_born_charge_e": -2.6}}, "mean_stress_in_the_plane_GPa": -3.4, "anions'_mean_polar_shift_A": 0.234, "vacancies'_and_guest_anions'_sites": [{"what": "anion vacancy", "bonded_sites": ["Al", "Zr", "Zr"], "nearest_dopant_A": 2.1}], "effective_polar_frequency_per_cm": 284, "ions'_part_of_the_permittivity_33": {"linear": 28.6, "between fields of ±1 MV/cm": 28.9}, "with_the_ions_clamped": {"e33_C_per_m2": 0.56, "C33_GPa": 461}, "ions'_part_of_e33_C_per_m2": {"linear": -2.52, "between strains of ±0.5%": -2.5}}}, "tetragonal (P4₂/nmc)": {"orientation": "It has its fourfold axis at about 55° to the film's normal.", "mean_static_permittivity": {"r²SCAN+rVV10": 36.5, "r²SCAN": 37.0, "PBEsol": 38.6, "LDA": 38.8}, "static_permittivity_normal_to_the_film": {"r²SCAN+rVV10": 38.3, "r²SCAN": 38.1, "PBEsol": 41.1, "LDA": 38.7}, "static_permittivity's_principal_values": {"r²SCAN+rVV10": [19.3, 44.5, 45.6], "r²SCAN": [19.5, 44.1, 47.5], "PBEsol": [20.7, 46.3, 48.8], "LDA": [21.1, 46.5, 48.7]}, "mean_optical_permittivity": {"r²SCAN+rVV10": 4.79, "r²SCAN": 4.76, "PBEsol": 5.21, "LDA": 5.23}, "gap_eV": {"r²SCAN+rVV10": 4.53, "r²SCAN": 4.55, "PBEsol": 4.02, "LDA": 4.04, "HSE06": 5.69}, "lattice_constants_A": {"r²SCAN+rVV10": [5.187, 5.049, 5.072], "r²SCAN": [5.214, 5.059, 5.083], "PBEsol": [5.175, 5.045, 5.068], "LDA": [5.113, 5.005, 5.025]}, "share_of_Hf_and_Zr_with_eight_bonds_of_those_that_vacancies_allow": {"r²SCAN+rVV10": 0.53, "r²SCAN": 0.5, "PBEsol": 0.46, "LDA": 0.61}, "what_explains_them_in_r²SCAN+rVV10": {"angles_deg": [88.3, 89.2, 89.1], "volume_per_cation_site_A3": 33.19, "density_g_per_cm3": 7.986, "by_element": {"Al": {"coordination": 4.2, "bond_A": 1.833, "bader_charge_e": 2.59, "mean_born_charge_e": 3.27, "shift_against_O_pm_per_MV_per_cm": 1.26}, "Hf": {"coordination": 6.3, "bond_A": 2.12, "bader_charge_e": 2.73, "mean_born_charge_e": 5.19, "shift_against_O_pm_per_MV_per_cm": 1.88}, "Zr": {"coordination": 6.6, "bond_A": 2.147, "bader_charge_e": 2.69, "mean_born_charge_e": 5.3, "shift_against_O_pm_per_MV_per_cm": 1.74}, "O": {"coordination": 3.2, "bond_A": 2.11, "bader_charge_e": -1.37, "mean_born_charge_e": -2.6}}, "mean_stress_in_the_plane_GPa": 0.6, "anions'_mean_tetragonal_shift_along_a_b_c_A": [0.3, 0.0, 0.03], "vacancies'_and_guest_anions'_sites": [{"what": "anion vacancy", "bonded_sites": ["Al", "Hf", "Hf", "Hf"], "nearest_dopant_A": 2.4}], "effective_polar_frequency_per_cm": 230, "ions'_part_of_the_permittivity_33": {"linear": 40.6, "between fields of ±1 MV/cm": 41.3}}}, "monoclinic (P2₁/c)": {"orientation": "It has its long axis (when stress-free) at about 55° to the film's normal, its twofold axis at about 55° to the film's normal and the normal within its acute angle.", "mean_static_permittivity": {"r²SCAN+rVV10": 26.9, "r²SCAN": 24.9, "PBEsol": 25.3}, "static_permittivity_normal_to_the_film": {"r²SCAN+rVV10": 29.2, "r²SCAN": 24.4, "PBEsol": 24.9}, "static_permittivity's_principal_values": {"r²SCAN+rVV10": [17.0, 25.5, 38.4], "r²SCAN": [16.8, 24.8, 33.1], "PBEsol": [17.4, 25.2, 33.2]}, "mean_optical_permittivity": {"r²SCAN+rVV10": 4.64, "r²SCAN": 4.61, "PBEsol": 5.03}, "gap_eV": {"r²SCAN+rVV10": 4.63, "r²SCAN": 4.62, "PBEsol": 4.11, "HSE06": 5.78}, "lattice_constants_A": {"r²SCAN+rVV10": [5.048, 5.127, 5.33], "r²SCAN": [5.059, 5.144, 5.361], "PBEsol": [5.045, 5.125, 5.332]}, "no_value": {"LDA": "It distorted past our own limits for counting it as that phase. It ended 0.34 Å rms from the pure monoclinic phase, with 4 atoms over 0.7 Å from its sites, and 49% of the way to the tetragonal phase."}, "what_explains_them_in_r²SCAN+rVV10": {"angles_deg": [84.8, 87.9, 89.8], "volume_per_cation_site_A3": 34.32, "density_g_per_cm3": 7.722, "by_element": {"Al": {"coordination": 4.6, "bond_A": 1.862, "bader_charge_e": 2.59, "mean_born_charge_e": 3.25, "shift_against_O_pm_per_MV_per_cm": 0.57}, "Hf": {"coordination": 6.3, "bond_A": 2.112, "bader_charge_e": 2.73, "mean_born_charge_e": 5.16, "shift_against_O_pm_per_MV_per_cm": 0.53}, "Zr": {"coordination": 6.2, "bond_A": 2.122, "bader_charge_e": 2.69, "mean_born_charge_e": 5.26, "shift_against_O_pm_per_MV_per_cm": 0.55}, "O": {"coordination": 3.1, "bond_A": 2.098, "bader_charge_e": -1.37, "mean_born_charge_e": -2.58}}, "mean_stress_in_the_plane_GPa": 0.6, "vacancies'_and_guest_anions'_sites": [{"what": "anion vacancy", "bonded_sites": ["Al", "Hf", "Zr"], "nearest_dopant_A": 2.1}], "effective_polar_frequency_per_cm": 271, "ions'_part_of_the_permittivity_33": {"linear": 13.1, "between fields of ±1 MV/cm": 13.1}}}}, "changes": {"from": "Hf0.5Zr0.5O2 with Al on 6.25% of the cation sites and compensating vacancies on 1.56% of the O sites, as a (111) film at 0% biaxial strain", "the polar phase's static permittivity normal to the film": {"r²SCAN+rVV10": 0.4, "r²SCAN": 0.7, "PBEsol": -0.2, "LDA": 0.2, "methods_agree_on_the_sign": "too close to tell"}, "the polar phase's e33, in C/m²": {"r²SCAN+rVV10": -0.51, "r²SCAN": -0.33, "PBEsol": -0.3, "LDA": -0.4, "methods_agree_on_the_sign": "yes"}, "the polar phase's d33 with its plane clamped, in pm/V": {"r²SCAN+rVV10": -3.58, "r²SCAN": -3.54, "PBEsol": -2.63, "LDA": -3.27, "methods_agree_on_the_sign": "yes"}, "the tetragonal phase's static permittivity normal to the film, with its fourfold axis at about 55° to the film's normal": {"r²SCAN+rVV10": 3.4, "r²SCAN": 7.3, "PBEsol": 2.1, "LDA": 4.8, "methods_agree_on_the_sign": "yes", "note": "In at least one method the other case's tetragonal cell is far from its pure phase."}}, "r²SCAN+rVV10_structure_of_the_polar_phase": {"cell_A": [[10.441, 0.085, 0.055], [0.066, 10.023, 0.055], [0.066, 0.085, 10.057]], "fractional_positions": {"Al": "0.0056 0.0019 0.9967; 0.7813 0.5013 0.7299", "Hf": "0.9840 0.9950 0.4994; 0.0148 0.7701 0.2423; 0.9868 0.4975 0.4981; 0.0032 0.2544 0.7547; 0.7351 0.7578 0.4988; 0.7376 0.2666 0.5141; 0.5124 0.7478 0.7460; 0.5192 0.7527 0.2486; 0.4765 0.4873 0.0035; 0.4852 0.4924 0.5051; 0.5097 0.2581 0.7527; 0.2703 0.9908 0.2501; 0.2348 0.7583 0.0009; 0.2319 0.7604 0.4995; 0.2290 0.2532 0.0023", "Zr": "0.0122 0.7620 0.7550; 0.9801 0.4940 0.9965; 0.0178 0.2548 0.2529; 0.7629 0.9877 0.7552; 0.7559 0.9912 0.2497; 0.7318 0.7374 0.9786; 0.7670 0.4893 0.2550; 0.7326 0.2676 0.9867; 0.4944 0.9895 0.0006; 0.4867 0.9928 0.5031; 0.5233 0.2581 0.2599; 0.2627 0.9899 0.7548; 0.2571 0.4913 0.7501; 0.2643 0.4902 0.2544; 0.2341 0.2584 0.5050", "O": "0.8608 0.8514 0.8700; 0.8839 0.8591 0.6192; 0.8631 0.8539 0.3676; 0.9037 0.9173 0.1181; 0.9252 0.5943 0.8181; 0.8173 0.5925 0.5713; 0.9354 0.5940 0.3174; 0.8177 0.5901 0.0794; 0.8461 0.3750 0.8617; 0.8867 0.3652 0.6252; 0.8687 0.3566 0.3774; 0.8824 0.3408 0.1172; 0.9135 0.1073 0.8755; 0.8279 0.1042 0.5969; 0.9251 0.0948 0.3277; 0.6099 0.8790 0.8688; 0.6360 0.8940 0.6229; 0.6154 0.8926 0.3702; 0.6497 0.8731 0.1194; 0.6792 0.6349 0.8103; 0.5637 0.6636 0.5636; 0.6833 0.6558 0.3245; 0.5634 0.6501 0.0691; 0.5939 0.3711 0.8917; 0.6414 0.4012 0.6430; 0.6190 0.3937 0.3852; 0.6339 0.3901 0.1306; 0.6690 0.1456 0.8335; 0.5699 0.1624 0.5776; 0.6862 0.1568 0.3426; 0.6164 0.1271 0.0994; 0.3642 0.8523 0.8756; 0.3828 0.8531 0.6249; 0.3672 0.8534 0.3742; 0.3957 0.8564 0.1234; 0.4273 0.5855 0.8213; 0.3158 0.5905 0.5697; 0.4341 0.5862 0.3202; 0.3107 0.5880 0.0734; 0.3519 0.3550 0.8761; 0.3835 0.3569 0.6276; 0.3701 0.3540 0.3800; 0.3854 0.3475 0.1275; 0.4282 0.0904 0.8273; 0.3203 0.0911 0.5762; 0.4356 0.0894 0.3229; 0.3308 0.0938 0.0743; 0.1077 0.9025 0.8849; 0.1334 0.8951 0.6273; 0.1141 0.8969 0.3758; 0.1511 0.8861 0.1308; 0.1788 0.6614 0.8251; 0.0680 0.6601 0.5738; 0.1798 0.6619 0.3207; 0.0573 0.6664 0.0657; 0.1024 0.3866 0.8741; 0.1307 0.3924 0.6263; 0.1178 0.3934 0.3761; 0.1326 0.3919 0.1239; 0.1740 0.1570 0.8247; 0.0666 0.1557 0.5802; 0.1839 0.1562 0.3278; 0.0718 0.1431 0.0805"}}, "notes_on_the_results": {"doubts": ["In every method the tetragonal cell has distorted with the cell's own period, and only 46 to 61% of the Hf and Zr that could have eight bonds keep them. That can halve its permittivity.", "In every method the monoclinic cell lies 39 to 44% of the way from the pure phase to the tetragonal phase, so its permittivity can be far from an undistorted one's."]}, "run_times": ["one phase's search with PET-MAD, and its r²SCAN+rVV10 relaxations in our DFT code, 3 runs (95 atoms): 912 to 1,065 s each on 4 vCPUs (AMD EPYC).", "one phase's search with PET-MAD, and its r²SCAN+rVV10 relaxations in our DFT code, 3 runs (95 atoms): 923 to 1,369 s each on 8 vCPUs (AMD EPYC).", "one phase's r²SCAN+rVV10 relaxations in our DFT code as a clamped film, with starts and steps from PET-MAD, 3 runs (95 atoms): 269 to 418 s each on 8 vCPUs (AMD EPYC).", "r²SCAN+rVV10 relaxations and responses to fields and strains, for 3 phases, in our DFT code (95 atoms): 2,392 s on 16 vCPUs (AMD EPYC).", "the phases relaxed again in r²SCAN, in our DFT code, with steps from PET-MAD (95 atoms): 346 s on 8 vCPUs (AMD EPYC).", "r²SCAN relaxations and responses to fields and strains, for 3 phases, in our DFT code (95 atoms): 1,553 s on 16 vCPUs (AMD EPYC).", "the phases relaxed again in PBEsol, in our DFT code, with steps from PET-MAD (95 atoms): 167 s on 8 vCPUs (AMD EPYC).", "PBEsol relaxations and responses to fields and strains, for 3 phases, in our DFT code (95 atoms): 1,000 s on 16 vCPUs (AMD EPYC).", "the phases relaxed again in LDA, in our DFT code, with steps from PET-MAD (95 atoms): 162 s on 8 vCPUs (AMD EPYC).", "LDA relaxations and responses to fields and strains, for 2 phases, in our DFT code (95 atoms): 556 s on 16 vCPUs (AMD EPYC).", "HSE06 single points in our DFT code, with a search for lower electronic states (95 atoms): 26 s on one H200."]}